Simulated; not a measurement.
{"formula": "CrV2Te6", "space_group": "C2/m", "property": "band gap", "method": {"name": "HSE06, without phonons or spin–orbit coupling", "program": "dft", "known_error": "In our tests HSE06 left no gap in two magnets that are measured to have one of about 1 eV or more."}, "notes": ["The calculation keeps the crystal's symmetry, so it could miss a gap that needs orbitals or charges to order, or atoms to pair.", "The remaining notes are on the crystal's structure and ground state.", "r²SCAN+rVV10 can give a metal moments that are too large, or that the real one lacks, and can choose the wrong order."], "caution": "The crystal's structure or ground state is in some doubt; see the notes after the results.", "values": {"band_gap_eV": 0.0}, "structure": {"cell": {"a": 14.385, "b": 3.705, "c": 9.103, "beta": 105.11}, "sites": [["Cr", "2a", 0, 0, 0], ["V", "4i", 0.3451, 0, 0.6864], ["Te", "4i", 0.0177, 0, 0.3057], ["Te", "4i", 0.2985, 0, 0.3704], ["Te", "4i", 0.3599, 0, 0.9827]], "relaxed_in": "r²SCAN+rVV10", "starting_structure": "a calculated one, made by putting other elements into a structure from the Materials Project or the Crystallography Open Database and relaxing it with the learned potential PET-OMat"}, "ground_state": {"method": "r²SCAN+rVV10", "program": "dft", "energy_above_hull_meV_per_atom": 86, "band_gap_eV": 0.0, "band_gap_with_spin_orbit_eV": 0.0, "magnetic_order": "ferromagnetic", "kind_of_order_is_decided_in_this_method": false}, "notes_on_the_results": {"notes": ["Neither spin has a gap at the Fermi level in HSE06.", "The remaining notes are on the crystal's structure and ground state.", "Another structure of this formula, one from OQMD in space group C2/m too, with much the same sites, lies 18 meV per atom below the crystal.", "The magnetic order is undecided, since the lowest states are too close to rank with confidence."]}, "run_times": {"this_property": ["HSE06 single point with band energies, 2 runs (9 atoms, 60 k-points, bands at 12 k-points, spin-polarised): 95 s to 2.7 min each on 16 vCPUs (Intel Xeon).", "PBEsol+U single point, 6 runs (9 atoms, 15 k-points, spin-polarised): 10 to 14 s each on 4 vCPUs (Intel Xeon), summing to 72 s.", "PBEsol+U search for the lowest filling of the orbitals (9 atoms, 15 k-points, spin-polarised, light settings): 2.9 min on 4 vCPUs (Intel Xeon).", "Together these used 85 vCPU-minutes."]}}